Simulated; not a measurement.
{"formula": "GeS", "space_group": "P2_1/m", "property": "lattice thermal conductivity", "of": {"temperature_K": 300}, "method": {"name": "the phonons' Boltzmann equation with three-phonon, four-phonon and isotope scattering, and wave-like tunnelling between branches, on forces from r²SCAN+rVV10", "program": "The DFT code, phono3py 4.13 and FourPhonon 1.3, with our own scripts for the force constants", "known_error": "In our test of r²SCAN+rVV10 near 300 K on 14 crystals of layers or chains, and none of molecules, it was typically a factor of 1.4 from the measured value, and mostly too high."}, "notes": ["The conductivity is a mean over directions, for the perfect lattice as it is at 0 K, whether or not that survives to this temperature.", "The force constants were fitted to the forces in 192 randomly displaced supercells, with Born charges found by perturbation theory with r²SCAN.", "Across weak bonds the value is the least sure: in three layered crystals, other random supercells moved it by 11 to 24%, and the ratio of the best direction to the worst by up to 37%.", "The strongest bonds set the cubic forces' share, which says little of a loosely held atom.", "The carriers' medians are weighted by the heat that each mode carries, and that of the free path needn't be the product of the other two. These medians follow whichever modes still carry the heat, so more scattering can raise them.", "The carriers' speed along a direction is only its part that way, and the figures that name no direction are of the mean.", "Branches are counted from the lowest at each wavevector.", "The phonons' mesh has 3,705 wavevectors, and a listed mode's share of the heat is that of all its equivalent wavevectors together. The modes nearest Γ also stand for the longer waves that the mesh misses, so their shares, and those of the lowest frequencies, depend on the mesh.", "Tunnelling between branches is in the conductivity, and is left out of the shares of the heat and of the medians.", "The grains' walls are taken to scatter every phonon. The values by axis within one grain have the bulk crystal's tunnelling.", "Wavevectors q are in the reciprocal axes of the conventional cell."], "caution": "The crystal's structure or ground state is in some doubt; see the notes after the results.", "structure": {"cell": {"a": 4.495, "b": 3.636, "c": 5.639, "beta": 110.66}, "sites": [["Ge", "2e", 0.2421, 0.25, 0.389], ["S", "2e", 0.1326, 0.25, 0.7771]], "relaxed_in": "r²SCAN+rVV10", "starting_structure": "a calculated one from the Alexandria database"}, "values": {"conductivity_W_per_m_K": 4.4, "conductivity_by_axis_W_per_m_K": {"a": 3.4, "b": 7.9, "c": 2.1}, "principal_conductivities_W_per_m_K": [1.7, 3.4, 7.9], "isotopically_pure_conductivity_W_per_m_K": 4.4, "conductivity_in_100_nm_grains_W_per_m_K": 3.2, "conductivity_by_axis_within_one_100_nm_grain_W_per_m_K": {"a": 2.4, "b": 6.3, "c": 1.4}, "frequency_below_which_heat_is_carried_in_100_nm_grains_cm-1": {"50%": 62, "90%": 199}, "percent_of_heat_by_the_lowest_three_branches_in_100_nm_grains": 72, "lattice_thermal_diffusivity_mm2_per_s": 2.5, "isochoric_heat_capacity_MJ_per_m3_K": 1.78, "heat_carriers": {"median_free_path_nm": 19, "median_speed_km_per_s": 2.1, "median_lifetime_ps": 9.2, "percent_of_heat_capacity_that_carries_half_the_heat": 2.9}, "heat_carriers_along_the_best_direction": {"median_speed_km_per_s": 2.0, "median_lifetime_ps": 6.4, "percent_of_heat_capacity_that_carries_half_the_heat": 3.3}, "heat_carriers_along_the_worst_direction": {"median_speed_km_per_s": 1.4, "median_lifetime_ps": 22, "percent_of_heat_capacity_that_carries_half_the_heat": 0.27}, "frequency_below_which_heat_is_carried_cm-1": {"50%": 52, "90%": 135}, "percent_of_heat_by_frequency_cm-1": {"0 to 25": 19, "25 to 50": 29, "50 to 75": 22, "75 to 100": 7, "100 to 125": 11, "125 to 150": 3, "150 to 175": 1, "175 to 200": 0, "200 to 225": 2, "225 to 250": 2, "over 250": 4}, "percent_of_heat_by_branch": {"1": 29, "2": 25, "3": 24, "4": 8, "5": 5, "6": 0, "7 to 12": 8}, "modes_that_carry_the_most_heat": [{"branch": 3, "at": "q = (0, 1/19, 1/13)", "equivalent_wavevectors": 4, "frequency_cm-1": 27, "speed_km_per_s": 4.7, "lifetime_ps": 45, "percent_of_heat": 1.9}, {"branch": 3, "at": "q = (0, 1/19, 0)", "equivalent_wavevectors": 2, "frequency_cm-1": 25, "speed_km_per_s": 5.1, "lifetime_ps": 52, "percent_of_heat": 1.6}, {"branch": 2, "at": "q = (0, 0, 1/13)", "equivalent_wavevectors": 2, "frequency_cm-1": 10, "speed_km_per_s": 2.4, "lifetime_ps": 220, "percent_of_heat": 1.4}, {"branch": 1, "at": "q = (1/15, 0, 0)", "equivalent_wavevectors": 2, "frequency_cm-1": 10, "speed_km_per_s": 1.9, "lifetime_ps": 330, "percent_of_heat": 1.4}, {"branch": 1, "at": "q = (0, 0, 1/13)", "equivalent_wavevectors": 2, "frequency_cm-1": 8, "speed_km_per_s": 1.6, "lifetime_ps": 360, "percent_of_heat": 1.0}, {"branch": 3, "at": "q = (1/15, 0, −1/13)", "equivalent_wavevectors": 2, "frequency_cm-1": 20, "speed_km_per_s": 3.4, "lifetime_ps": 71, "percent_of_heat": 1.0}, {"branch": 3, "at": "q = (1/15, 0, 0)", "equivalent_wavevectors": 2, "frequency_cm-1": 18, "speed_km_per_s": 3.4, "lifetime_ps": 67, "percent_of_heat": 0.9}, {"branch": 3, "at": "q = (1/15, 1/19, 0)", "equivalent_wavevectors": 4, "frequency_cm-1": 34, "speed_km_per_s": 4.8, "lifetime_ps": 20, "percent_of_heat": 0.9}], "heat_capacity_weighted_anharmonic_linewidth_percent_of_frequency": 3.0, "cubic_forces_at_classical_thermal_displacements_percent_of_harmonic": 19, "four_phonon_percent_of_heat_carrying_phonons_scattering": 7, "tunnelling_percent_of_conductivity": 2}, "measured": ["Measured on GeS (Pnma): thermal conductivity 2 W/(m K) (single crystal, 298 K, approximate)."], "ground_state": {"method": "r²SCAN+rVV10", "program": "dft", "energy_above_hull_meV_per_atom": 50, "magnetic_order": "none"}, "notes_on_the_results": {"notes": ["The direction of the lowest principal value lies 6° from the normal to a and b.", "The conductivity would be 9% higher without four-phonon scattering, and 5% lower in the relaxation-time approximation.", "Our own correction for the longest sound waves, which phono3py's mesh samples poorly, gives 8% of the conductivity.", "Tunnelling isn't calculated again for the mean values without four-phonon scattering, with one isotope of each element and in grains, but is held at 0.10 W/(m K).", "By the fitted force constants, the lowest optical mode at Γ is 83 cm⁻¹, with 90% of its kinetic energy on Ge and 10% on S; and the lowest mode of the waves that double the cell, at q = (0, 0, 1/2), is 34 cm⁻¹, moving the atoms mostly along b, with 73% of its kinetic energy on Ge and 27% on S. Under 40 cm⁻¹ the fit can be off by tens of cm⁻¹, and can hide a weak instability.", "A separate calculation of its harmonic spectrum, by frozen waves, found no imaginary mode at its own wavevectors.", "The remaining notes are on the crystal's structure and ground state.", "Another structure of this formula, a measured one (COD 2107064) in space group Pnma, whose strongest bonds, judged by their lengths, form layers, lies 30 meV per atom below the crystal.", "In r²SCAN+rVV10, a gap as narrow as this crystal's is often half the real one, or less."]}, "run_times": {"this_property": ["Drawing of randomly displaced supercells: 1 s on 4 vCPUs (AMD EPYC).", "r²SCAN+rVV10 single point, 196 runs: from 5 s (16 atoms, 45 k-points) to 41 s (32 atoms, 4×4×4 k-mesh) on 16 vCPUs (AMD EPYC), summing to 49 min.", "r²SCAN DFPT permittivity and Born charges with their ground state (4 atoms, 420 k-points, further k-points of its own for the field's response): 26 s on 16 vCPUs (AMD EPYC).", "phono3py and FourPhonon, phonon Boltzmann transport with three-phonon scattering and randomly sampled four-phonon processes, after a fit of force constants to given forces (4 atoms, 3,705 three-phonon q-points): 8.8 min on 16 vCPUs (AMD EPYC).", "Together these used 16 vCPU-hours."]}}